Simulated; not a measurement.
{"formula": "Ba3Sr3As4P2", "space_group": "P-62m", "property": "Bader charges", "method": {"name": "r²SCAN+rVV10, with Bader's analysis of the density", "program": "our DFT code", "known_error": "In our tests on over 100 crystals, our DFT code's and VASP's mean charges of an element differed by 0.01 e in the median, and by about 0.3 e at most, in perchlorates, where our DFT code's match a calculation with all the electrons."}, "notes": ["A Bader charge is not an oxidation state: in a salt it's usually smaller, and in an alloy it also counts how the atoms share the space.", "Our own script averages the atoms' charges, and gives any maximum of the density on a bond between two like atoms of a non-metal or metalloid to those atoms."], "caution": "The crystal's structure or ground state is in some doubt; see the notes after the results.", "structure": {"cell": {"a": 8.448, "c": 6.269}, "sites": [["Ba", "3f", 0.3005, 0, 0], ["Sr", "3g", 0.6506, 0, 0.5], ["As", "4h", "1/3", "2/3", 0.2084], ["P", "2e", 0, 0, 0.3221]], "relaxed_in": "r²SCAN+rVV10", "starting_structure": "a calculated one from the Open Quantum Materials Database"}, "values": {"mean_charges_e": {"Ba": 1.27, "Sr": 1.42, "As": -1.35, "P": -1.35}, "mean_basin_volumes_Å3": {"Ba": 29.0, "Sr": 22.2, "As": 40.6, "P": 35.8}}, "ground_state": {"method": "r²SCAN+rVV10", "program": "our DFT code", "energy_above_hull_meV_per_atom": 39, "magnetic_order": "none"}, "notes_on_the_results": {"notes": ["The remaining notes are on the crystal's structure and ground state.", "In r²SCAN+rVV10, a gap as narrow as this crystal's is often half the real one, or less."]}, "run_times": {"this_property": ["Our DFT code, r²SCAN+rVV10 single point with Bader charges (12 atoms, 150 k-points): 30 s on 4 vCPUs (AMD EPYC)."]}}